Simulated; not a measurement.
{"formula": "Y5SbS5", "space_group": "C2/m", "property": "Mössbauer parameters", "of": {"nucleus": "121Sb"}, "method": {"name": "r²SCAN+rVV10", "program": "dft", "known_error": "In our tests its isomer shifts missed 16 measured ones by 0.5 mm/s on average, and its quadrupole couplings missed 83 measured ones of various elements, three of them Sb's, by 10% in the median."}, "notes": ["The parameters are for atoms at rest. Velocities are for the γ ray of 37.13 keV. The coupling is eQVzz, for the ground level's tabulated quadrupole moment Q of −543 mb (Stone, IAEA, INDC(NDS)-0833, 2021).", "The isomer shift is against InSb, from the density at the nucleus by a straight line that is fitted to the measured shifts of 16 sites. In our tests that line put InSb itself at +0.47 mm/s, and not at zero. How well it ranks similar crystals hasn't been tested.", "Spin–orbit coupling is left out, which can move the gradients at and beside Sb. In our tests it moved some heavy elements' by next to nothing, and Bi's in Bi₂Se₃ by over half."], "caution": "Some of these results are doubtful; see the notes after them.", "values": {"sites": {"Sb": {"isomer_shift_mm_per_s": 1.56, "quadrupole_coupling_mm_per_s": -0.69, "Vzz_1e21_V_per_m2": 1.58, "asymmetry": 0.37, "Vzz_axis": "towards a neighbouring Y"}}}, "structure": {"cell": {"a": 12.547, "b": 5.662, "c": 8.009, "beta": 108.35}, "sites": [["Y", "2a", 0, 0, 0], ["Y", "4i", 0.3294, 0, 0.6515], ["Y", "4i", 0.3332, 0, 0.1825], ["Sb", "2b", 0, 0.5, 0], ["S", "2d", 0, 0.5, 0.5], ["S", "4i", 0.1659, 0, 0.3334], ["S", "4i", 0.1734, 0, 0.842]], "relaxed_in": "r²SCAN+rVV10", "starting_structure": "a calculated one from the Alexandria database"}, "ground_state": {"method": "r²SCAN+rVV10", "program": "dft", "energy_above_hull_meV_per_atom": 83, "magnetic_order": "none"}, "notes_on_the_results": {"notes": ["At Sb, a coarser mesh of k-points changes the quadrupole coupling by 0.04 mm/s.", "By Löwdin's projections, Sb's valence shell holds 1.43 s and 3.97 p electrons, of which the p orbital along the axis of Vzz holds 1.33 electrons, and the two across it 1.32 each on average. These counts move charge from anions to cations, so they compare only between sites with like neighbours, and to about 0.03 electron. In our tests an imbalance of under 0.2 electron followed the gradient poorly. In a few test crystals an s electron was worth about −19 mm/s of shift, and a p electron +1."]}, "run_times": {"this_property": ["r²SCAN+rVV10 single point with electric field gradients, 2 runs (11 atoms): 12 s (384 k-points) and 17 s (810 k-points) on 16 vCPUs (AMD EPYC).", "r²SCAN+rVV10 single point (11 atoms, 384 k-points): 16 s on 16 vCPUs (AMD EPYC).", "Together these used 12 vCPU-minutes."]}}